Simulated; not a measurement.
{"formula": "Cs2ZnSiS4", "space_group": "Fddd", "property": "effective masses", "method": {"name": "r²SCAN+rVV10 without spin–orbit coupling or phonons, as the bare bands' conductivity masses, averaged over each edge's carriers at 300 K", "program": "The DFT code and BoltzTraP2 26.3.1", "known_error": "In our tests against HSE06 with spin–orbit coupling, r²SCAN's mean masses were 8% off for the electrons of 12 semiconductors and 13% off for the holes of nine, which were mostly too light."}, "notes": ["A carrier's mass is the harmonic mean over directions.", "The distance to the next band is the least at one k-point, among the states within 0.1 eV of the edge.", "Coordinates of k are in the reciprocal axes of the conventional cell.", "The remaining notes are on the crystal's structure and ground state.", "The gap in r²SCAN+rVV10 is typically 20 to 30% too narrow, by our tests."], "caution": "The crystal's structure or ground state is in some doubt; see the notes after the results.", "values": {"electron_mass_mₑ": 0.81, "electron_masses_by_direction_mₑ": {"along a": 0.78, "along c": 0.82, "along b": 0.82}, "electron_density_of_states_mass_mₑ": 0.87, "effective_density_of_conduction_states_at_300_K_per_cm3": 2e+19, "conduction_bottom_at": "Γ", "distance_to_the_next_conduction_band_eV": 0.14, "hole_mass_mₑ": 1.7, "hole_masses_by_direction_mₑ": {"along a": 0.86, "along c": 2.3, "along b": 7.7}, "hole_density_of_states_mass_mₑ": 3.2, "effective_density_of_valence_states_at_300_K_per_cm3": 1.4e+20, "valence_top_at": "near k = (0.54, 0, 0.04)", "distance_to_the_next_valence_band_eV": 0.03}, "structure": {"origin_choice": 2, "cell": {"a": 5.788, "b": 13.348, "c": 24.354}, "sites": [["Cs", "16g", 0.125, 0.125, 0.3012], ["Zn", "8a", 0.125, 0.125, 0.125], ["Si", "8b", 0.125, 0.125, 0.625], ["S", "32h", 0.0994, 0.285, 0.8257]], "relaxed_in": "r²SCAN+rVV10", "starting_structure": "a calculated one from the Alexandria database"}, "ground_state": {"method": "r²SCAN+rVV10", "program": "dft", "energy_above_hull_meV_per_atom": 10, "magnetic_order": "none"}, "notes_on_the_results": {"notes": ["The remaining notes are on the crystal's structure and ground state.", "The crystal lies 10 meV per atom above another structure of this formula, one from our own calculations in space group C2."]}, "run_times": {"this_property": ["r²SCAN+rVV10 single point with band energies, 5 runs (16 atoms, 20 k-points): from 11 s (bands at 40 k-points) to 42 s (bands at 320 k-points) on 16 vCPUs, summing to 2.2 min.", "r²SCAN+rVV10 single point with band energies (16 atoms, 20 k-points, bands at 1 k-point): 6 s on 4 vCPUs (AMD EPYC).", "BoltzTraP2, band interpolation and Boltzmann transport (16 atoms, 8 bands, 482 irreducible k-points): 5 s on 4 vCPUs (Intel Xeon).", "Together these used 35 vCPU-minutes."]}}